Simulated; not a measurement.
{"series": "A film of tetragonal (P4mm) BaTiO₃ (001), 21 cation planes thick, at the polar bulk's lattice, between Pt(001) electrodes", "what_changes": "the film's endings", "about": "These values are gathered from the members' own records, and the series may have further members that aren't given here. A pair of members is compared in the methods that have both. The methods disagree on it if two put it in opposite orders, each by more than any stated margin, and it's otherwise too close to tell if one is within that margin. Signs are counted likewise. A percentage is null where the mean size is within the margin. Agreement between methods doesn't show that they're right.", "quantities": [{"quantity": "the electron barrier at the top electrode, with the polarisation pointing towards it, with HSE06's band edges, in eV", "methods_and_checks": ["Each is a shorted, periodic stack at 0 K, relaxed in r²SCAN+rVV10 in VASP from one domain, with interfaces that the learned potential PET-MAD proposed. The other methods are single points on that structure. The electrodes are strained onto the film, by amounts and in cells that can differ between members. An alloy is one ordered arrangement. A stack with an electrode of pure Fe, Co or Ni has collinear spin, and any other has no spin, even if it's magnetic. A barrier is the distance from the Fermi level to the film's band edge, extrapolated to its outermost cations along the straight line of the electrostatic potential at its middle's atoms, whose slope is the field. In a polar (001) fluorite that line is fitted with a tail from each face, which falls to 31% a plane, so its field is the one that the middle would have without the faces' distortions. The values with HSE06's edges are r²SCAN+rVV10's, moved by HSE06's shift of the edge in the film's bulk, so for one bulk their changes are r²SCAN+rVV10's own. These ideal interfaces miss our marks against measured ones, which are rough, oxidised and full of defects. Our 52 barriers with HSE06's edges are a mean of 0.6 eV (28%) off, counting three that we couldn't calculate as wholly wrong, and their changes between electrodes 0.47 eV (94%), with 71% of signs right. In GaN the Fermi level always came out too near the valence band, by up to 1.2 eV. In our own tests, HSE06 in the whole stack differed from its edges alone by a mean of 0.15 eV, and by up to 0.7 (25%). An electrode twice as thick moved two stacks' barriers by up to 0.07 eV (3%), and Quantum ESPRESSO matched VASP's PBEsol barriers to a mean of 0.01 eV (under 1%). Faces of nearly the same energy can have very different barriers, and the search can miss a lower one. Between HfO₂, Hf₀.₅Zr₀.₅O₂ and ZrO₂ on one electrode, beyond the usual shift between those films, 30% of the barriers differed by over 0.25 eV (14% of their mean), and the worst by 2.5 eV, which can reverse the change on switching. So such a difference may come from the face that was found, and not from the film or electrode."]}, {"quantity": "the electron barrier at the top electrode, with the polarisation pointing towards it, in eV", "methods_and_checks": ["Each is a shorted, periodic stack at 0 K, relaxed in r²SCAN+rVV10 in VASP from one domain, with interfaces that the learned potential PET-MAD proposed. The other methods are single points on that structure. The electrodes are strained onto the film, by amounts and in cells that can differ between members. An alloy is one ordered arrangement. A stack with an electrode of pure Fe, Co or Ni has collinear spin, and any other has no spin, even if it's magnetic. A barrier is the distance from the Fermi level to the film's band edge, extrapolated to its outermost cations along the straight line of the electrostatic potential at its middle's atoms, whose slope is the field. In a polar (001) fluorite that line is fitted with a tail from each face, which falls to 31% a plane, so its field is the one that the middle would have without the faces' distortions. These ideal interfaces miss our marks against measured ones, which are rough, oxidised and full of defects. Our 52 barriers with HSE06's edges are a mean of 0.6 eV (28%) off, counting three that we couldn't calculate as wholly wrong, and their changes between electrodes 0.47 eV (94%), with 71% of signs right. In GaN the Fermi level always came out too near the valence band, by up to 1.2 eV. In our own tests, HSE06 in the whole stack differed from its edges alone by a mean of 0.15 eV, and by up to 0.7 (25%). An electrode twice as thick moved two stacks' barriers by up to 0.07 eV (3%), and Quantum ESPRESSO matched VASP's PBEsol barriers to a mean of 0.01 eV (under 1%). Faces of nearly the same energy can have very different barriers, and the search can miss a lower one. Between HfO₂, Hf₀.₅Zr₀.₅O₂ and ZrO₂ on one electrode, beyond the usual shift between those films, 30% of the barriers differed by over 0.25 eV (14% of their mean), and the worst by 2.5 eV, which can reverse the change on switching. So such a difference may come from the face that was found, and not from the film or electrode."], "members": [{"member": "ending in BaO", "r²SCAN+rVV10": 1.07, "PBEsol": 0.88, "LDA": 0.79, "RPBE": 0.92, "TASK": 1.29}, {"member": "ending in TiO₂", "note": "It has doubts on the k-mesh. ", "r²SCAN+rVV10": -0.26, "PBEsol": -0.26, "LDA": -0.26, "RPBE": -0.25, "TASK": -0.27}], "agreement": {"margin": 0.05, "all methods": {"on_each_member's_sign": {"agree": 2, "disagree": 0}, "on_each_pair's_order": {"agree": 1, "disagree": 0}}, "PBEsol against r²SCAN+rVV10": {"on_each_member's_sign": {"agree": 2, "disagree": 0}, "on_each_pair's_order": {"agree": 1, "disagree": 0}, "mean_difference": -0.095, "mean_absolute_difference_as_percent_of_the_mean_size": 14.3, "mean_absolute_difference_in_changes_between_members_as_percent_of_their_mean_size": 14.3}, "LDA against r²SCAN+rVV10": {"on_each_member's_sign": {"agree": 2, "disagree": 0}, "on_each_pair's_order": {"agree": 1, "disagree": 0}, "mean_absolute_difference_as_percent_of_the_mean_size": 21.1, "mean_absolute_difference_in_changes_between_members_as_percent_of_their_mean_size": 21.1}, "RPBE against r²SCAN+rVV10": {"on_each_member's_sign": {"agree": 2, "disagree": 0}, "on_each_pair's_order": {"agree": 1, "disagree": 0}, "mean_difference": -0.07, "mean_absolute_difference_as_percent_of_the_mean_size": 12.0, "mean_absolute_difference_in_changes_between_members_as_percent_of_their_mean_size": 12.0}, "TASK against r²SCAN+rVV10": {"on_each_member's_sign": {"agree": 2, "disagree": 0}, "on_each_pair's_order": {"agree": 1, "disagree": 0}, "mean_difference": 0.105, "mean_absolute_difference_as_percent_of_the_mean_size": 17.3, "mean_absolute_difference_in_changes_between_members_as_percent_of_their_mean_size": 17.3}}}, {"quantity": "the electron barrier at the top electrode, with the polarisation pointing away from it, with HSE06's band edges, in eV", "methods_and_checks": ["Each is a shorted, periodic stack at 0 K, relaxed in r²SCAN+rVV10 in VASP from one domain, with interfaces that the learned potential PET-MAD proposed. The other methods are single points on that structure. The electrodes are strained onto the film, by amounts and in cells that can differ between members. An alloy is one ordered arrangement. A stack with an electrode of pure Fe, Co or Ni has collinear spin, and any other has no spin, even if it's magnetic. A barrier is the distance from the Fermi level to the film's band edge, extrapolated to its outermost cations along the straight line of the electrostatic potential at its middle's atoms, whose slope is the field. In a polar (001) fluorite that line is fitted with a tail from each face, which falls to 31% a plane, so its field is the one that the middle would have without the faces' distortions. The values with HSE06's edges are r²SCAN+rVV10's, moved by HSE06's shift of the edge in the film's bulk, so for one bulk their changes are r²SCAN+rVV10's own. These ideal interfaces miss our marks against measured ones, which are rough, oxidised and full of defects. Our 52 barriers with HSE06's edges are a mean of 0.6 eV (28%) off, counting three that we couldn't calculate as wholly wrong, and their changes between electrodes 0.47 eV (94%), with 71% of signs right. In GaN the Fermi level always came out too near the valence band, by up to 1.2 eV. In our own tests, HSE06 in the whole stack differed from its edges alone by a mean of 0.15 eV, and by up to 0.7 (25%). An electrode twice as thick moved two stacks' barriers by up to 0.07 eV (3%), and Quantum ESPRESSO matched VASP's PBEsol barriers to a mean of 0.01 eV (under 1%). Faces of nearly the same energy can have very different barriers, and the search can miss a lower one. Between HfO₂, Hf₀.₅Zr₀.₅O₂ and ZrO₂ on one electrode, beyond the usual shift between those films, 30% of the barriers differed by over 0.25 eV (14% of their mean), and the worst by 2.5 eV, which can reverse the change on switching. So such a difference may come from the face that was found, and not from the film or electrode."], "members": [{"member": "ending in BaO", "HSE06's edges on r²SCAN+rVV10's line-up": 1.0}, {"member": "ending in TiO₂", "note": "It has doubts on the k-mesh. "}]}, {"quantity": "the electron barrier at the top electrode, with the polarisation pointing away from it, in eV", "methods_and_checks": ["Each is a shorted, periodic stack at 0 K, relaxed in r²SCAN+rVV10 in VASP from one domain, with interfaces that the learned potential PET-MAD proposed. The other methods are single points on that structure. The electrodes are strained onto the film, by amounts and in cells that can differ between members. An alloy is one ordered arrangement. A stack with an electrode of pure Fe, Co or Ni has collinear spin, and any other has no spin, even if it's magnetic. A barrier is the distance from the Fermi level to the film's band edge, extrapolated to its outermost cations along the straight line of the electrostatic potential at its middle's atoms, whose slope is the field. In a polar (001) fluorite that line is fitted with a tail from each face, which falls to 31% a plane, so its field is the one that the middle would have without the faces' distortions. These ideal interfaces miss our marks against measured ones, which are rough, oxidised and full of defects. Our 52 barriers with HSE06's edges are a mean of 0.6 eV (28%) off, counting three that we couldn't calculate as wholly wrong, and their changes between electrodes 0.47 eV (94%), with 71% of signs right. In GaN the Fermi level always came out too near the valence band, by up to 1.2 eV. In our own tests, HSE06 in the whole stack differed from its edges alone by a mean of 0.15 eV, and by up to 0.7 (25%). An electrode twice as thick moved two stacks' barriers by up to 0.07 eV (3%), and Quantum ESPRESSO matched VASP's PBEsol barriers to a mean of 0.01 eV (under 1%). Faces of nearly the same energy can have very different barriers, and the search can miss a lower one. Between HfO₂, Hf₀.₅Zr₀.₅O₂ and ZrO₂ on one electrode, beyond the usual shift between those films, 30% of the barriers differed by over 0.25 eV (14% of their mean), and the worst by 2.5 eV, which can reverse the change on switching. So such a difference may come from the face that was found, and not from the film or electrode."], "members": [{"member": "ending in BaO", "PBEsol": 0.48, "LDA": 0.43, "RPBE": 0.51, "TASK": 0.77}, {"member": "ending in TiO₂", "note": "It has doubts on the k-mesh. ", "r²SCAN+rVV10": 0.36, "PBEsol": 0.26, "LDA": 0.24, "RPBE": 0.29, "TASK": 0.49}]}, {"quantity": "the upward polarisation in the film's middle, as a share of the bulk's at the same strain, after relaxing from the upward state", "methods_and_checks": ["Each is a shorted, periodic stack at 0 K, relaxed in r²SCAN+rVV10 in VASP from one domain, with interfaces that the learned potential PET-MAD proposed. The other methods are single points on that structure. The electrodes are strained onto the film, by amounts and in cells that can differ between members. An alloy is one ordered arrangement. A stack with an electrode of pure Fe, Co or Ni has collinear spin, and any other has no spin, even if it's magnetic. The barriers' changes on switching also miss our mark. Eight are a mean of 0.7 eV (130%) from measured ones, which is worse than guessing no change. SrRuO₃'s screening length on BaTiO₃ is 2.1 and 3.4 times two measured ones. An electrode twice as thick moved two stacks' changes by 0.05 eV (14 and 10%). Faces of nearly the same energy can have very different barriers, and the search can miss a lower one. Between HfO₂, Hf₀.₅Zr₀.₅O₂ and ZrO₂ on one electrode, beyond the usual shift between those films, 30% of the barriers differed by over 0.25 eV (14% of their mean), and the worst by 2.5 eV, which can reverse the change on switching. So such a difference may come from the face that was found, and not from the film or electrode."], "members": [{"member": "ending in BaO", "r²SCAN+rVV10": 1.1}, {"member": "ending in TiO₂", "note": "It has doubts on the k-mesh. ", "r²SCAN+rVV10": 0.81}]}, {"quantity": "the top electrode's electron barrier with the polarisation pointing away from it, less that with it pointing towards it, in eV", "methods_and_checks": ["Each is a shorted, periodic stack at 0 K, relaxed in r²SCAN+rVV10 in VASP from one domain, with interfaces that the learned potential PET-MAD proposed. The other methods are single points on that structure. The electrodes are strained onto the film, by amounts and in cells that can differ between members. An alloy is one ordered arrangement. A stack with an electrode of pure Fe, Co or Ni has collinear spin, and any other has no spin, even if it's magnetic. A barrier is the distance from the Fermi level to the film's band edge, extrapolated to its outermost cations along the straight line of the electrostatic potential at its middle's atoms, whose slope is the field. In a polar (001) fluorite that line is fitted with a tail from each face, which falls to 31% a plane, so its field is the one that the middle would have without the faces' distortions. A cubic electrode on a perovskite starts from one registry in both polarities, and otherwise each polarity has its own lowest interfaces. A change in their bonding can outweigh the imperfect screening, and reverse the sign. The barriers' changes on switching also miss our mark. Eight are a mean of 0.7 eV (130%) from measured ones, which is worse than guessing no change. SrRuO₃'s screening length on BaTiO₃ is 2.1 and 3.4 times two measured ones. An electrode twice as thick moved two stacks' changes by 0.05 eV (14 and 10%). Faces of nearly the same energy can have very different barriers, and the search can miss a lower one. Between HfO₂, Hf₀.₅Zr₀.₅O₂ and ZrO₂ on one electrode, beyond the usual shift between those films, 30% of the barriers differed by over 0.25 eV (14% of their mean), and the worst by 2.5 eV, which can reverse the change on switching. So such a difference may come from the face that was found, and not from the film or electrode."]}, {"quantity": "the top electrode's effective screening length, in Å", "methods_and_checks": ["Each is a shorted, periodic stack at 0 K, relaxed in r²SCAN+rVV10 in VASP from one domain, with interfaces that the learned potential PET-MAD proposed. The other methods are single points on that structure. The electrodes are strained onto the film, by amounts and in cells that can differ between members. An alloy is one ordered arrangement. A stack with an electrode of pure Fe, Co or Ni has collinear spin, and any other has no spin, even if it's magnetic. A barrier is the distance from the Fermi level to the film's band edge, extrapolated to its outermost cations along the straight line of the electrostatic potential at its middle's atoms, whose slope is the field. In a polar (001) fluorite that line is fitted with a tail from each face, which falls to 31% a plane, so its field is the one that the middle would have without the faces' distortions. The effective screening length is ε₀ times the barrier's change on switching, over the displacement field's. A cubic electrode on a perovskite starts from one registry in both polarities, and otherwise each polarity has its own lowest interfaces. A change in their bonding can outweigh the imperfect screening, and reverse the sign. The barriers' changes on switching also miss our mark. Eight are a mean of 0.7 eV (130%) from measured ones, which is worse than guessing no change. SrRuO₃'s screening length on BaTiO₃ is 2.1 and 3.4 times two measured ones. An electrode twice as thick moved two stacks' changes by 0.05 eV (14 and 10%). Faces of nearly the same energy can have very different barriers, and the search can miss a lower one. Between HfO₂, Hf₀.₅Zr₀.₅O₂ and ZrO₂ on one electrode, beyond the usual shift between those films, 30% of the barriers differed by over 0.25 eV (14% of their mean), and the worst by 2.5 eV, which can reverse the change on switching. So such a difference may come from the face that was found, and not from the film or electrode."]}, {"quantity": "the field along the polarisation, in MV/cm", "methods_and_checks": ["Each is a shorted, periodic stack at 0 K, relaxed in r²SCAN+rVV10 in VASP from one domain, with interfaces that the learned potential PET-MAD proposed. The other methods are single points on that structure. The electrodes are strained onto the film, by amounts and in cells that can differ between members. An alloy is one ordered arrangement. A stack with an electrode of pure Fe, Co or Ni has collinear spin, and any other has no spin, even if it's magnetic. A barrier is the distance from the Fermi level to the film's band edge, extrapolated to its outermost cations along the straight line of the electrostatic potential at its middle's atoms, whose slope is the field. In a polar (001) fluorite that line is fitted with a tail from each face, which falls to 31% a plane, so its field is the one that the middle would have without the faces' distortions. A cubic electrode on a perovskite starts from one registry in both polarities, and otherwise each polarity has its own lowest interfaces. A change in their bonding can outweigh the imperfect screening, and reverse the sign. The barriers' changes on switching also miss our mark. Eight are a mean of 0.7 eV (130%) from measured ones, which is worse than guessing no change. SrRuO₃'s screening length on BaTiO₃ is 2.1 and 3.4 times two measured ones. An electrode twice as thick moved two stacks' changes by 0.05 eV (14 and 10%). Faces of nearly the same energy can have very different barriers, and the search can miss a lower one. Between HfO₂, Hf₀.₅Zr₀.₅O₂ and ZrO₂ on one electrode, beyond the usual shift between those films, 30% of the barriers differed by over 0.25 eV (14% of their mean), and the worst by 2.5 eV, which can reverse the change on switching. So such a difference may come from the face that was found, and not from the film or electrode."]}]}